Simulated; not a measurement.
{"formula": "Tl2Cu2Zr3S8", "space_group": "C2/m", "property": "effective masses", "method": {"name": "r²SCAN without spin–orbit coupling or phonons, as the bare bands' conductivity masses, averaged over each edge's carriers at 300 K", "program": "The DFT code and BoltzTraP2 26.3.1", "known_error": "In our tests against HSE06 with spin–orbit coupling, r²SCAN's mean masses were 8% off for the electrons of 12 semiconductors and 13% off for the holes of nine, which were mostly too light."}, "notes": ["A carrier's mass is the harmonic mean over directions.", "The distance to the next band is the least at one k-point, among the states within 0.1 eV of the edge.", "Values are capped at 50 mₑ. A heavier mass is only rough, and the interpolation's noise can make it far too light.", "Coordinates of k are in the reciprocal axes of the conventional cell.", "The remaining notes are on the crystal's structure and ground state.", "r²SCAN puts Cu's and Ag's filled d levels too high, so such a compound's gap is typically 0.6 to 1.1 eV too narrow, and can close."], "values": {"electron_mass_mₑ": 0.86, "electron_masses_by_direction_mₑ": {"along b": 0.35, "at 15° from the normal to the ab plane": 2.5, "at 15° from a": 4.3}, "electron_density_of_states_mass_mₑ": 1.3, "effective_density_of_conduction_states_at_300_K_per_cm3": 3.6e+19, "conduction_bottom_at": "zone-boundary point k = (0, 0, 0.5)", "distance_to_the_next_conduction_band_eV": 0.03, "hole_mass_mₑ": 0.76, "hole_masses_by_direction_mₑ": {"along b": 0.35, "at 6° from the normal to the ab plane": 0.92, "at 6° from a": "over 50"}, "hole_density_of_states_mass_mₑ": 2.0, "effective_density_of_valence_states_at_300_K_per_cm3": 6.9e+19, "valence_top_at": "zone-boundary point k = (1, 0, −0.5)", "distance_to_the_next_valence_band_eV": 0.11}, "structure": {"cell": {"a": 14.325, "b": 3.718, "c": 14.003, "beta": 114.42}, "sites": [["Tl", "4i", 0.1722, 0, 0.8005], ["Cu", "4i", 0.4557, 0, 0.8052], ["Zr", "2a", 0, 0, 0], ["Zr", "4i", 0.1566, 0, 0.3804], ["S", "4i", 0.1415, 0, 0.1905], ["S", "4i", 0.205, 0, 0.5793], ["S", "4i", 0.3981, 0, 0.0436], ["S", "4i", 0.4763, 0, 0.6521]], "relaxed_in": "r²SCAN", "starting_structure": "a calculated one from the Materials Project"}, "ground_state": {"method": "r²SCAN", "program": "dft", "energy_above_hull_meV_per_atom": 0, "magnetic_order": "none"}, "notes_on_the_results": {"notes": ["Holes, whose edge lies at the zone-boundary point k = (1, 0, −0.5): 0.35 mₑ along b, 0.92 at 6° from the normal to the ab plane and 350 at 6° from a, with a harmonic mean of 0.76. Their density-of-states mass, with all bands and valleys, is 1.96 mₑ. At the edge's own wavevector, the next band lies 0.32 eV lower. Among the states within 0.1 eV of the edge, that vertical distance falls to about 0.11 eV."]}, "run_times": {"this_property": ["r²SCAN single point with band energies, 5 runs (15 atoms, 36 k-points): from 7 s (bands at 64 k-points) to 26 s (bands at 253 k-points) on 16 vCPUs, summing to 85 s.", "BoltzTraP2, band interpolation and Boltzmann transport (15 atoms, 7 bands, 484 irreducible k-points): 5 s on 4 vCPUs (Intel Xeon).", "Together these used 23 vCPU-minutes."]}}